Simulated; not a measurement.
{"material": "WB on F-terminated diamond(001)", "family": "contacts to diamond", "design": {"semiconductor": "diamond", "face": "(001)", "contact": "WB", "termination": "F"}, "name": "WB on F-terminated diamond(001)", "semiconductor": "diamond", "semiconductor_face": "(001)", "contact": "WB", "contact_structure": "relaxed from COD 9008954", "contact_space_group": "I4_1/amd", "spin": "none, so any magnetic order is left out", "terminating_element": "F", "segregated_element": null, "method": "Periodic cells of alternating semiconductor and contact, each with two interfaces and its own orientation of the contact, which takes the strain. The learned potential PET-MAD chose each cell's endings and arrangement. Our DFT code then relaxed all but the semiconductor's middle in r²SCAN (PAW, 480 eV). A barrier joins r²SCAN's Fermi level to the bulk's HSE06 band edges through the electrostatic potential in that middle, with spin–orbit coupling in the valence edge. It and the interface energy are means of the cell's two interfaces. The interface energy is against the bulk semiconductor and the strained contact, whose strain energy is the learned potential's, at the chemical potentials given, which are in the middle of any range that is left free, and against the pure element for any added atoms. That with no reservoir has each cell at the potentials that favour it least, of those that the two crystals allow. A relaxation has settled once its forces are under 0.12 eV/Å and the next step promises under 0.03 eV, or once they are under 0.35 eV/Å and two steps have gained under 0.03 eV.", "check_against_measurements": {"summary": "This method failed its comparison with measurements on such contacts. Against published hole barriers of 38 contacts on bare or terminated diamond, it was 0.62 eV off (root mean square), and 0.31 eV too high on average. The difference between two contacts or terminations was 0.66 eV off, which ties with the 0.67 eV of predicting none. Compounds and interface energies are unchecked. That comparison came before terminated faces were made to keep their order, and a rerun of most of those cases was no better. The calculated gap is 5.30 eV, against a measured 5.47 (as quoted by Baumann and Nemanich, Journal of Applied Physics 83, 2072, 1998). So these values are this method's, and aren't known to be a real contact's.", "properties": {}}, "notes": ["with one cell, the barrier is that of the arrangement found, and another search could give a different one", "the interface energy includes the added atoms' binding, against their own gas or crystal, so it can be negative", "every interface is clean and at 0 K; the search lets the outer 3 to 4 Å of each crystal mix, which for a reactive metal can take up most or all of the contact, as that may be only 11 Å thick", "the search is short and can miss the lowest arrangement, and the barriers have no image lowering or band bending", "the k-mesh is shifted to leave out the zone's centre, so states at a band's very edge aren't sampled; a negative barrier means that the Fermi level lies in the band, and its size is rough", "VASP supplied the band edges' small steps from the k-mesh to the true extrema, and the spin–orbit shift", "each face has one terminating atom for each of its outer atoms, and the search favoured arrangements that keep that layer on it under the contact"], "electron_barrier_eV": 1.55, "hole_barrier_eV": 3.75, "hse06_band_gap_eV": 5.3, "interface_energy_J_per_m2": -1.44, "interface_energy_with_no_reservoir_J_per_m2": -1.44, "values_are": "means over the cells", "cells_without_a_result": 0, "barrier_standard_error_eV": 0.23, "barrier_standard_error_is": "from the 0.23 eV by which such a contact's cells usually scatter", "chemical_potentials_against_the_elements_eV": {"C": 0.0, "W": -0.38, "B": -0.38}, "cells": [{"contact_face": "(001)", "contact_strains_percent": [1.8, 1.8], "area_angstrom2": 50.7, "formula": "C176B40F16W40", "electron_barrier_eV": 1.55, "hole_barrier_eV": 3.75, "interface_energy_J_per_m2": -1.44, "k_mesh": [4, 4, 1], "largest_force_eV_per_angstrom": 0.302, "relaxation_settled": true, "thickest_mixed_layer_angstrom": 0.0, "contact_atoms": 80, "contact_atoms_over_3.6_angstrom_from_the_semiconductors": 80, "structure_from_the_learned_potential": {"lattice_angstrom": [[5.035, 5.035, 0.0], [-5.035, 5.035, 0.0], [-0.984, 0.728, 42.531]], "species": ["B", "B", "B", "B", "B", "W", "W", "W", "W", "W", "W", "W", "W", "W", "W", "B", "B", "B", "B", "B", "F", "F", "F", "F", "F", "F", "F", "F", "C", "C", "C", "C", "C", "C", "C", "C", "C", "C", "C", "C", "C", "C", "C", "C", "C", "C", "C", "C", "C", "C", "C", "C", "C", "C", "C", "C", "C", "C", "C", "C", "C", "C", "C", "C", "C", "C", "C", "C", "C", "C", "C", "C", "C", "C", "C", "C", "C", "C", "C", "C", "C", "C", "C", "C", "C", "C", "C", "C", "C", "C", "C", "C", "C", "C", "C", "C", "C", "C", "C", "C", "C", "C", "C", "C", "C", "C", "C", "C", "C", "C", "C", "C", "C", "C", "C", "C", "C", "C", "C", "C", "C", "C", "C", "C", "C", "C", "C", "C", "C", "C", "C", "C", "C", "C", "C", "C", "C", "C", "C", "C", "C", "C", "C", "C", "C", "C", "C", "C", "C", "C", "C", "C", "C", "C", "C", "C", "C", "C", "C", "C", "C", "C", "C", "C", "C", "C", "C", "C", "C", "C", "C", "C", "C", "C", "C", "C", "C", "C", "C", "C", "C", "C", "C", "C", "C", "C", "C", "C", "C", "C", "C", "C", "C", "C", "C", "C", "C", "C", "C", "C", "C", "C", "C", "C", "F", "F", "F", "F", "F", "F", "F", "F", "B", "B", "B", "B", "B", "W", "W", "W", "W", "W", "W", "W", "W", "W", "W", "B", "B", "B", "B", "B", "B", "B", "B", "B", "B", "W", "W", "W", "W", "W", "W", "W", "W", "W", "W", "B", "B", "B", "B", "B", "B", "B", "B", "B", "B", "W", "W", "W", "W", "W", "W", "W", "W", "W", "W", "B", "B", "B", "B", "B"], "cartesian_positions_angstrom": [[2.233, 6.852, -16.067], [0.218, 0.81, -16.067], [-0.788, 7.859, -16.067], [-1.796, 4.838, -16.067], [1.226, 3.831, -16.066], [-3.809, 3.83, -15.456], [0.219, 5.844, -15.453], [-0.787, 2.823, -15.453], [3.24, 4.836, -15.452], [-2.802, 6.852, -15.452], [2.23, 6.849, -13.63], [-1.796, 4.836, -13.629], [-0.792, 7.858, -13.627], [0.217, 0.809, -13.625], [1.223, 3.83, -13.622], [-3.812, 3.828, -13.186], [-0.792, 2.82, -13.181], [0.215, 5.842, -13.182], [3.237, 4.837, -13.179], [-2.803, 6.849, -13.178], [3.762, 3.78, -10.089], [3.765, 6.293, -10.091], [-1.281, 6.296, -10.088], [-3.752, 6.29, -10.085], [1.28, 3.782, -10.093], [-3.755, 3.778, -10.084], [1.29, 6.294, -10.091], [-1.281, 3.772, -10.091], [-0.806, 6.293, -8.822], [-0.807, 8.812, -8.821], [-0.812, 1.258, -8.821], [0.808, 3.778, -8.822], [0.812, 8.81, -8.818], [0.81, 1.259, -8.819], [0.818, 6.292, -8.824], [-0.814, 3.777, -8.821], [3.859, 5.035, -8.02], [-1.176, 2.517, -8.018], [1.176, 2.52, -8.02], [-1.172, 5.036, -8.015], [-1.172, 7.554, -8.021], [1.176, 5.036, -8.019], [-3.862, 5.034, -8.019], [1.176, 7.551, -8.019], [-2.519, 2.515, -7.204], [-2.519, 5.031, -7.206], [2.521, 2.523, -7.208], [2.516, 5.036, -7.208], [0.004, 5.033, -7.032], [5.034, 5.036, -7.034], [0.0, 7.551, -7.034], [0.001, 2.52, -7.037], [2.515, 3.78, -6.279], [-2.519, 3.773, -6.279], [-2.517, 6.296, -6.283], [2.515, 6.294, -6.276], [-0.001, 8.81, -6.179], [0.003, 6.292, -6.178], [-0.002, 1.262, -6.178], [-0.0, 3.774, -6.181], [-1.271, 3.775, -5.344], [3.762, 6.294, -5.339], [-3.763, 6.299, -5.343], [1.269, 3.78, -5.342], [-1.27, 6.295, -5.343], [1.27, 6.289, -5.34], [3.762, 3.778, -5.341], [-3.764, 3.774, -5.339], [-1.274, 2.519, -4.45], [-1.271, 5.034, -4.453], [-1.275, 7.553, -4.452], [1.275, 7.547, -4.451], [1.274, 2.521, -4.45], [-3.763, 5.039, -4.452], [3.764, 5.036, -4.448], [1.271, 5.037, -4.448], [0.0, 0.0, -3.561], [0.0, 2.518, -3.561], [-2.518, 2.518, -3.561], [-2.518, 5.036, -3.561], [2.518, 2.518, -3.561], [2.518, 5.036, -3.561], [0.0, 5.036, -3.561], [0.0, 7.553, -3.561], [0.0, 1.259, -2.67], [0.0, 3.777, -2.67], [-2.518, 3.777, -2.67], [-2.518, 6.294, -2.67], [2.518, 3.777, -2.67], [2.518, 6.294, -2.67], [0.0, 6.294, -2.67], [0.0, 8.812, -2.67], [-3.777, 3.777, -1.78], [1.259, 1.259, -1.78], [-1.259, 1.259, -1.78], [-1.259, 3.777, -1.78], [-1.259, 6.294, -1.78], [3.777, 3.777, -1.78], [1.259, 3.777, -1.78], [1.259, 6.294, -1.78], [-3.777, 5.036, -0.89], [1.259, 2.518, -0.89], [-1.259, 2.518, -0.89], [-1.259, 5.036, -0.89], [-1.259, 7.553, -0.89], [3.777, 5.036, -0.89], [1.259, 5.036, -0.89], [1.259, 7.553, -0.89], [-2.518, 2.518, 0.0], [-2.518, 5.036, 0.0], [0.0, 0.0, 0.0], [0.0, 2.518, 0.0], [0.0, 5.036, 0.0], [0.0, 7.553, 0.0], [2.518, 2.518, 0.0], [2.518, 5.036, 0.0], [-2.518, 3.777, 0.89], [-2.518, 6.294, 0.89], [0.0, 1.259, 0.89], [0.0, 3.777, 0.89], [0.0, 6.294, 0.89], [0.0, 8.812, 0.89], [2.518, 3.777, 0.89], [2.518, 6.294, 0.89], [-1.259, 1.259, 1.78], [-1.259, 3.777, 1.78], [-3.777, 3.777, 1.78], [1.259, 1.259, 1.78], [1.259, 3.777, 1.78], [1.259, 6.294, 1.78], [-1.259, 6.294, 1.78], [3.777, 3.777, 1.78], [-1.259, 2.518, 2.67], [-1.259, 5.036, 2.67], [-3.777, 5.036, 2.67], [1.259, 2.518, 2.67], [1.259, 5.036, 2.67], [1.259, 7.553, 2.67], [-1.259, 7.553, 2.67], [3.777, 5.036, 2.67], [0.0, 0.0, 3.561], [0.0, 2.518, 3.561], [-2.518, 2.518, 3.561], [-2.518, 5.036, 3.561], [2.518, 2.518, 3.561], [2.518, 5.036, 3.561], [0.0, 5.036, 3.561], [0.0, 7.553, 3.561], [0.002, 1.259, 4.439], [-0.002, 3.778, 4.444], [0.002, 8.812, 4.444], [-0.001, 6.292, 4.442], [-2.52, 6.296, 4.452], [2.519, 3.777, 4.453], [2.518, 6.296, 4.454], [-2.517, 3.775, 4.456], [1.245, 1.254, 5.331], [-1.244, 1.26, 5.332], [1.246, 3.771, 5.337], [1.244, 6.293, 5.331], [-1.246, 8.81, 5.336], [-1.246, 6.291, 5.333], [-1.245, 3.777, 5.338], [1.246, 8.812, 5.336], [-1.245, 2.517, 6.219], [-3.792, 5.035, 6.222], [-1.245, 7.55, 6.221], [1.246, 2.509, 6.221], [1.246, 7.551, 6.22], [1.248, 5.035, 6.219], [-1.244, 5.035, 6.22], [3.788, 5.037, 6.219], [-2.517, 2.519, 7.056], [2.518, 2.518, 7.057], [-2.516, 5.032, 7.057], [2.517, 5.036, 7.061], [-0.0, 2.516, 7.157], [-5.038, 5.037, 7.159], [0.001, 7.551, 7.16], [0.001, 5.037, 7.157], [2.52, 6.296, 7.914], [-2.518, 3.774, 7.916], [2.52, 3.777, 7.912], [-2.514, 6.293, 7.913], [0.0, 1.258, 8.091], [0.001, 8.814, 8.09], [0.0, 6.293, 8.089], [0.001, 3.777, 8.088], [-1.344, 3.777, 8.899], [3.692, 6.294, 8.904], [-3.691, 3.775, 8.902], [1.345, 6.294, 8.902], [1.346, 3.777, 8.898], [-1.342, 6.294, 8.903], [3.692, 3.776, 8.899], [-3.691, 6.292, 8.902], [-1.707, 2.519, 9.703], [3.326, 5.032, 9.702], [1.71, 5.033, 9.702], [-1.709, 5.035, 9.701], [1.71, 7.554, 9.706], [1.707, 2.518, 9.704], [-1.707, 7.555, 9.704], [-3.327, 5.032, 9.701], [3.798, 5.025, 10.97], [-1.238, 2.524, 10.972], [1.247, 5.033, 10.973], [1.243, 2.517, 10.974], [1.246, 7.554, 10.979], [-1.241, 5.034, 10.966], [-1.238, 7.562, 10.974], [-3.787, 5.04, 10.97], [-0.26, 8.077, 14.094], [0.744, 1.03, 14.095], [2.756, 7.071, 14.095], [1.75, 4.047, 14.096], [-1.27, 5.056, 14.101], [3.764, 5.058, 14.532], [-2.278, 7.072, 14.536], [-3.286, 4.05, 14.537], [0.744, 6.063, 14.539], [-0.265, 3.042, 14.54], [-0.263, 8.08, 16.365], [0.745, 1.03, 16.365], [2.759, 7.072, 16.365], [1.752, 4.052, 16.365], [-1.27, 5.059, 16.368], [3.764, 5.059, 16.973], [-3.286, 4.051, 16.975], [-2.279, 7.073, 16.975], [0.742, 6.066, 16.974], [-0.264, 3.045, 16.975], [0.24, 9.591, 18.072], [-0.767, 6.57, 18.072], [-1.774, 3.548, 18.072], [2.254, 5.563, 18.072], [1.247, 2.541, 18.072], [-0.767, 1.535, 18.754], [3.261, 3.55, 18.754], [-2.782, 5.564, 18.754], [1.247, 7.578, 18.754], [0.24, 4.557, 18.754], [0.241, 9.592, 20.518], [-0.766, 6.571, 20.518], [-1.773, 3.55, 20.518], [2.255, 5.564, 20.518], [1.248, 2.543, 20.518], [-0.767, 1.535, 21.197], [3.262, 3.549, 21.197], [-2.781, 5.563, 21.197], [1.248, 7.577, 21.197], [0.24, 4.556, 21.197], [3.766, 5.06, 22.243], [-2.277, 7.075, 22.243], [-3.284, 4.053, 22.243], [0.744, 6.068, 22.243], [-0.263, 3.046, 22.243], [0.744, 1.032, 22.925], [-0.263, 8.082, 22.925], [-1.27, 5.06, 22.925], [2.759, 7.075, 22.925], [1.752, 4.053, 22.925], [-0.263, 3.05, 24.689], [3.765, 5.064, 24.688], [-2.278, 7.078, 24.689], [-3.284, 4.057, 24.688], [0.744, 6.07, 24.689], [2.757, 7.076, 25.37], [1.75, 4.055, 25.37], [0.742, 1.034, 25.37], [-0.264, 8.083, 25.369], [-1.272, 5.062, 25.37]]}, "structure_relaxed_in_r2scan": {"lattice_angstrom": [[5.035, 5.035, 0.0], [-5.035, 5.035, 0.0], [-0.98, 0.717, 42.722]], "species": ["B", "B", "B", "B", "B", "W", "W", "W", "W", "W", "W", "W", "W", "W", "W", "B", "B", "B", "B", "B", "F", "F", "F", "F", "F", "F", "F", "F", "C", "C", "C", "C", "C", "C", "C", "C", "C", "C", "C", "C", "C", "C", "C", "C", "C", "C", "C", "C", "C", "C", "C", "C", "C", "C", "C", "C", "C", "C", "C", "C", "C", "C", "C", "C", "C", "C", "C", "C", "C", "C", "C", "C", "C", "C", "C", "C", "C", "C", "C", "C", "C", "C", "C", "C", "C", "C", "C", "C", "C", "C", "C", "C", "C", "C", "C", "C", "C", "C", "C", "C", "C", "C", "C", "C", "C", "C", "C", "C", "C", "C", "C", "C", "C", "C", "C", "C", "C", "C", "C", "C", "C", "C", "C", "C", "C", "C", "C", "C", "C", "C", "C", "C", "C", "C", "C", "C", "C", "C", "C", "C", "C", "C", "C", "C", "C", "C", "C", "C", "C", "C", "C", "C", "C", "C", "C", "C", "C", "C", "C", "C", "C", "C", "C", "C", "C", "C", "C", "C", "C", "C", "C", "C", "C", "C", "C", "C", "C", "C", "C", "C", "C", "C", "C", "C", "C", "C", "C", "C", "C", "C", "C", "C", "C", "C", "C", "C", "C", "C", "C", "C", "C", "C", "C", "C", "F", "F", "F", "F", "F", "F", "F", "F", "B", "B", "B", "B", "B", "W", "W", "W", "W", "W", "W", "W", "W", "W", "W", "B", "B", "B", "B", "B", "B", "B", "B", "B", "B", "W", "W", "W", "W", "W", "W", "W", "W", "W", "W", "B", "B", "B", "B", "B", "B", "B", "B", "B", "B", "W", "W", "W", "W", "W", "W", "W", "W", "W", "W", "B", "B", "B", "B", "B"], "cartesian_positions_angstrom": [[2.227, 6.862, -16.221], [0.213, 0.82, -16.221], [-0.794, 7.869, -16.221], [-1.801, 4.848, -16.221], [1.22, 3.841, -16.22], [-3.816, 3.841, -15.605], [0.213, 5.855, -15.605], [-0.794, 2.834, -15.605], [3.235, 4.848, -15.604], [-2.808, 6.862, -15.604], [2.227, 6.862, -13.775], [-1.801, 4.849, -13.774], [-0.794, 7.869, -13.773], [0.212, 0.82, -13.773], [1.22, 3.841, -13.772], [-3.815, 3.841, -13.366], [-0.794, 2.833, -13.365], [0.212, 5.855, -13.366], [3.233, 4.849, -13.364], [-2.807, 6.862, -13.364], [3.768, 3.773, -10.096], [3.773, 6.293, -10.097], [-1.268, 6.298, -10.1], [-3.769, 6.286, -10.096], [1.262, 3.774, -10.09], [-3.766, 3.78, -10.093], [1.265, 6.298, -10.094], [-1.273, 3.777, -10.092], [-0.811, 6.296, -8.831], [-0.812, 8.811, -8.826], [-0.809, 1.258, -8.828], [0.809, 3.778, -8.82], [0.811, 8.812, -8.825], [0.812, 1.256, -8.826], [0.81, 6.295, -8.825], [-0.812, 3.777, -8.825], [3.856, 5.036, -8.022], [-1.181, 2.516, -8.024], [1.181, 2.516, -8.022], [-1.178, 5.038, -8.023], [-1.18, 7.551, -8.023], [1.182, 5.038, -8.019], [-3.855, 5.033, -8.02], [1.18, 7.554, -8.021], [-2.517, 2.52, -7.211], [-2.516, 5.033, -7.212], [2.519, 2.518, -7.212], [2.519, 5.034, -7.208], [0.001, 5.035, -7.036], [5.034, 5.035, -7.034], [-0.0, 7.554, -7.036], [-0.001, 2.518, -7.038], [2.517, 3.775, -6.283], [-2.52, 3.777, -6.281], [-2.517, 6.294, -6.287], [2.517, 6.296, -6.285], [0.001, 8.812, -6.178], [0.001, 6.295, -6.182], [-0.001, 1.26, -6.181], [-0.0, 3.776, -6.181], [-1.272, 3.777, -5.341], [3.762, 6.294, -5.342], [-3.763, 6.295, -5.344], [1.271, 3.776, -5.34], [-1.272, 6.294, -5.343], [1.272, 6.293, -5.342], [3.763, 3.776, -5.34], [-3.764, 3.777, -5.337], [-1.272, 2.518, -4.451], [-1.272, 5.036, -4.451], [-1.272, 7.552, -4.451], [1.272, 7.551, -4.45], [1.272, 2.516, -4.45], [-3.764, 5.038, -4.45], [3.764, 5.036, -4.45], [1.272, 5.036, -4.45], [0.0, 0.0, -3.561], [0.0, 2.518, -3.561], [-2.518, 2.518, -3.561], [-2.518, 5.036, -3.561], [2.518, 2.518, -3.561], [2.518, 5.036, -3.561], [0.0, 5.036, -3.561], [0.0, 7.553, -3.561], [0.0, 1.259, -2.67], [0.0, 3.777, -2.67], [-2.518, 3.777, -2.67], [-2.518, 6.294, -2.67], [2.518, 3.777, -2.67], [2.518, 6.294, -2.67], [0.0, 6.294, -2.67], [0.0, 8.812, -2.67], [-3.777, 3.777, -1.78], [1.259, 1.259, -1.78], [-1.259, 1.259, -1.78], [-1.259, 3.777, -1.78], [-1.259, 6.294, -1.78], [3.777, 3.777, -1.78], [1.259, 3.777, -1.78], [1.259, 6.294, -1.78], [-3.777, 5.036, -0.89], [1.259, 2.518, -0.89], [-1.259, 2.518, -0.89], [-1.259, 5.036, -0.89], [-1.259, 7.553, -0.89], [3.777, 5.036, -0.89], [1.259, 5.036, -0.89], [1.259, 7.553, -0.89], [-2.518, 2.518, 0.0], [-2.518, 5.036, 0.0], [0.0, 0.0, 0.0], [0.0, 2.518, 0.0], [0.0, 5.036, 0.0], [0.0, 7.553, 0.0], [2.518, 2.518, 0.0], [2.518, 5.036, 0.0], [-2.518, 3.777, 0.89], [-2.518, 6.294, 0.89], [0.0, 1.259, 0.89], [0.0, 3.777, 0.89], [0.0, 6.294, 0.89], [0.0, 8.812, 0.89], [2.518, 3.777, 0.89], [2.518, 6.294, 0.89], [-1.259, 1.259, 1.78], [-1.259, 3.777, 1.78], [-3.777, 3.777, 1.78], [1.259, 1.259, 1.78], [1.259, 3.777, 1.78], [1.259, 6.294, 1.78], [-1.259, 6.294, 1.78], [3.777, 3.777, 1.78], [-1.259, 2.518, 2.67], [-1.259, 5.036, 2.67], [-3.777, 5.036, 2.67], [1.259, 2.518, 2.67], [1.259, 5.036, 2.67], [1.259, 7.553, 2.67], [-1.259, 7.553, 2.67], [3.777, 5.036, 2.67], [0.0, 0.0, 3.561], [0.0, 2.518, 3.561], [-2.518, 2.518, 3.561], [-2.518, 5.036, 3.561], [2.518, 2.518, 3.561], [2.518, 5.036, 3.561], [0.0, 5.036, 3.561], [0.0, 7.553, 3.561], [0.001, 1.259, 4.443], [-0.001, 3.777, 4.443], [0.001, 8.812, 4.444], [-0.0, 6.294, 4.444], [-2.519, 6.295, 4.454], [2.518, 3.777, 4.455], [2.517, 6.294, 4.454], [-2.518, 3.776, 4.456], [1.244, 1.258, 5.341], [-1.245, 1.258, 5.338], [1.243, 3.776, 5.34], [1.244, 6.295, 5.339], [-1.244, 8.811, 5.34], [-1.246, 6.294, 5.339], [-1.244, 3.776, 5.34], [1.245, 8.813, 5.342], [-1.245, 2.516, 6.23], [-3.792, 5.036, 6.232], [-1.243, 7.552, 6.231], [1.244, 2.517, 6.232], [1.244, 7.553, 6.231], [1.246, 5.036, 6.23], [-1.244, 5.035, 6.229], [3.79, 5.035, 6.231], [-2.518, 2.516, 7.069], [2.518, 2.516, 7.068], [-2.517, 5.033, 7.068], [2.518, 5.033, 7.07], [-0.001, 2.518, 7.175], [-5.037, 5.037, 7.175], [0.001, 7.552, 7.176], [0.0, 5.034, 7.173], [2.517, 6.292, 7.925], [-2.516, 3.775, 7.926], [2.517, 3.775, 7.925], [-2.52, 6.292, 7.925], [-0.001, 1.26, 8.104], [0.003, 8.812, 8.101], [-0.001, 6.292, 8.102], [0.004, 3.776, 8.103], [-1.335, 3.775, 8.91], [3.697, 6.297, 8.912], [-3.695, 3.776, 8.912], [1.337, 6.294, 8.912], [1.341, 3.777, 8.915], [-1.339, 6.29, 8.91], [3.698, 3.778, 8.908], [-3.699, 6.294, 8.915], [-1.702, 2.519, 9.722], [3.326, 5.036, 9.713], [1.704, 5.037, 9.722], [-1.707, 5.031, 9.716], [1.711, 7.552, 9.716], [1.701, 2.517, 9.724], [-1.713, 7.553, 9.708], [-3.329, 5.034, 9.718], [3.781, 5.033, 10.982], [-1.245, 2.522, 10.99], [1.244, 5.037, 10.989], [1.242, 2.516, 10.992], [1.258, 7.551, 10.986], [-1.249, 5.028, 10.984], [-1.262, 7.557, 10.979], [-3.783, 5.036, 10.988], [-0.263, 8.083, 14.196], [0.742, 1.035, 14.196], [2.756, 7.076, 14.198], [1.751, 4.054, 14.197], [-1.271, 5.062, 14.198], [3.764, 5.062, 14.602], [-2.278, 7.077, 14.604], [-3.286, 4.055, 14.604], [0.743, 6.069, 14.605], [-0.264, 3.048, 14.606], [-0.264, 8.083, 16.435], [0.744, 1.034, 16.435], [2.757, 7.076, 16.436], [1.75, 4.054, 16.435], [-1.271, 5.062, 16.436], [3.764, 5.062, 17.05], [-3.285, 4.055, 17.051], [-2.278, 7.076, 17.051], [0.743, 6.069, 17.051], [-0.264, 3.048, 17.051], [0.24, 9.594, 18.147], [-0.768, 6.572, 18.147], [-1.775, 3.551, 18.147], [2.254, 5.565, 18.147], [1.246, 2.544, 18.147], [-0.768, 1.537, 18.811], [3.261, 3.551, 18.811], [-2.782, 5.565, 18.811], [1.246, 7.58, 18.811], [0.239, 4.559, 18.811], [0.24, 9.594, 20.582], [-0.767, 6.572, 20.582], [-1.774, 3.551, 20.582], [2.254, 5.565, 20.582], [1.247, 2.544, 20.582], [-0.767, 1.537, 21.242], [3.261, 3.551, 21.242], [-2.782, 5.565, 21.242], [1.247, 7.579, 21.242], [0.24, 4.558, 21.242], [3.765, 5.061, 22.308], [-2.278, 7.076, 22.309], [-3.285, 4.054, 22.309], [0.743, 6.069, 22.309], [-0.264, 3.047, 22.309], [0.743, 1.033, 22.969], [-0.264, 8.083, 22.969], [-1.271, 5.061, 22.969], [2.758, 7.075, 22.969], [1.751, 4.054, 22.969], [-0.264, 3.048, 24.74], [3.764, 5.062, 24.74], [-2.278, 7.076, 24.74], [-3.285, 4.055, 24.74], [0.743, 6.069, 24.741], [2.757, 7.076, 25.405], [1.75, 4.055, 25.405], [0.743, 1.033, 25.405], [-0.264, 8.083, 25.405], [-1.271, 5.062, 25.405]]}}], "run_times": ["structure search with the learned potential PET-MAD (272 atoms): 1,958 s on 16 vCPUs (AMD EPYC).", "r²SCAN relaxation in our DFT code (272 atoms): 352 s on 16 vCPUs (Intel Xeon).", "r²SCAN single point in our DFT code (272 atoms): 1,536 s on 16 vCPUs (Intel Xeon)."]}